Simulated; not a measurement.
{"formula": "K2As2P", "space_group": "Fmmm", "property": "spin–orbit splittings at the band edges", "method": {"name": "r²SCAN with spin–orbit coupling", "program": "dft", "known_error": "In our tests on 11 semiconductors with no atom heavier than tellurium, r²SCAN's split-off energies were typically 5% under the measured ones (in Carrier and Wei, arXiv:cond-mat/0403409), while its gaps are usually too narrow, and its spin splittings have had only one test against measurement (Sakano et al., arXiv:1205.3005)."}, "notes": ["The bands, and so the gap, were made self-consistent with spin–orbit coupling, with no atom moved.", "The crystal has an inversion, which with time reversal keeps every level twofold, so no band's spins are split.", "Coordinates of k are in the reciprocal axes of the conventional cell."], "caution": "The crystal's structure or ground state is in some doubt; see the notes after the results.", "values": {"r²SCAN_gap_without_the_coupling_eV": 0.69, "r²SCAN_gap_with_the_coupling_eV": 0.68, "valence_top_at": "zone-boundary point k = (0, 1, 0)", "conduction_bottom_at": "near k = (0.13, 1, 0)", "valence_spin_splitting_meV": 0, "valence_spin_splitting_coefficient_α_eV_Å": 0, "conduction_spin_splitting_meV": 0, "conduction_spin_splitting_coefficient_α_eV_Å": 0}, "structure": {"cell": {"a": 8.456, "b": 9.652, "c": 14.655}, "sites": [["K", "8f", 0.25, 0.25, 0.25], ["K", "8h", 0, 0.2433, 0], ["As", "16n", 0.235, 0, 0.4182], ["P", "8i", 0, 0, 0.3419]], "relaxed_in": "r²SCAN+rVV10", "starting_structure": "a calculated one from the Open Quantum Materials Database"}, "ground_state": {"method": "r²SCAN+rVV10", "program": "dft", "energy_above_hull_meV_per_atom": 19, "magnetic_order": "none"}, "notes_on_the_results": {"notes": ["Without the coupling, neither edge is a threefold level that lies clear of the other bands, so no split-off energy is given.", "The remaining notes are on the crystal's structure and ground state.", "At its size, the gap in r²SCAN+rVV10 is typically 20 to 40% too narrow, by our tests, and can be under half the real one."]}, "run_times": {"this_property": ["r²SCAN single point, 2 runs (10 atoms): 7 s (32 k-points) and 12 s (147 k-points) on 4 vCPUs (Intel Xeon).", "r²SCAN single point with band energies (10 atoms, 75 k-points, bands at 88 k-points): 6 s on 16 vCPUs (AMD EPYC).", "r²SCAN single point with band energies, 3 runs (10 atoms, 75 k-points, bands at 11 k-points): 10 to 11 s each on 4 vCPUs (Intel Xeon), summing to 32 s.", "r²SCAN+SOC single point with band energies (10 atoms, 63 k-points, with a search for the band edges over many further k-points): 15 s on 16 vCPUs (Intel Xeon).", "Together these used 9.0 vCPU-minutes."]}}